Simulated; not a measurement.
{"formula": "Zn3(BO3)(PO4)", "space_group": "Cm", "property": "Seebeck coefficient against doping and temperature", "of": {"carriers": "electrons"}, "method": {"name": "Boltzmann equation at a constant relaxation time, on r²SCAN's bands with spin–orbit coupling", "program": "The DFT code and BoltzTraP2 26.3.1"}, "notes": ["BoltzTraP2 interpolated the bands from 238 k-points that symmetry leaves distinct, and misses further points near the edges by about 1 meV.", "Each mass is that of one parabolic band with as many electrons and the same conductivity or Seebeck coefficient.", "The values without an axis are for grains of all orientations side by side. In so low a symmetry the axes are the conductivity's principal ones, which are found anew at each doping and temperature.", "While one sign of carrier conducts, the coefficient depends on how the relaxation time changes with energy, and not on its length. The second set of values has scattering in proportion to the density of states, which in doped crystals missed measurements by more, nearly always falling short, and sometimes had the wrong sign.", "The highest power factor is sought among the dopings of 10¹⁷ to 10²¹ per cm³ that give the coefficient the carriers' own sign, and leave the Fermi level within 0.5 eV of the gap.", "Doping only moves the Fermi level in the static crystal's bands, which is crude at 10²¹ per cm³. Phonon drag and polarons are left out, and whether the crystal can be so doped or so heated isn't calculated.", "The remaining notes are on the crystal's structure and ground state.", "The gap in r²SCAN is typically 20 to 30% too narrow, by our tests."], "caution": "Some of these results are doubtful; see the notes after them.", "structure": {"cell": {"a": 9.727, "b": 12.738, "c": 4.891, "beta": 119.86}, "sites": [["Zn", "4b", 0, 0.1089, 0], ["Zn", "4b", 0.02, 0.363, 0.9976], ["Zn", "4b", 0.1911, 0.2493, 0.6926], ["B", "4b", 0.3603, 0.287, 0.3623], ["P", "2a", 0.1953, 0, 0.6937], ["P", "2a", 0.6498, 0, 0.6013], ["O", "2a", 0.0482, 0, 0.3604], ["O", "2a", 0.1471, 0, 0.95], ["O", "2a", 0.5678, 0, 0.2373], ["O", "2a", 0.8303, 0, 0.7387], ["O", "4b", 0.0996, 0.4003, 0.7034], ["O", "4b", 0.2087, 0.2825, 0.3156], ["O", "4b", 0.2918, 0.1005, 0.7286], ["O", "4b", 0.3864, 0.2798, 0.1091], ["O", "4b", 0.4886, 0.294, 0.6638]], "relaxed_in": "r²SCAN", "starting_structure": "a measured one from the Crystallography Open Database"}, "values": {"net_doping_per_cm3": [1e+18, 1e+19, 1e+20, 1e+21], "seebeck_coefficient_microvolt_per_K": {"300 K": [-389, -200, -62, null], "600 K": [-479, -284, -114, null], "900 K": [-533, -336, -154, null]}, "seebeck_coefficient_with_scattering_by_density_of_states_microvolt_per_K": {"300 K": [-340, -158, -40, null], "600 K": [-431, -238, -79, null], "900 K": [-483, -288, -113, null]}, "seebeck_coefficient_by_axis_microvolt_per_K": {"best conducting": {"300 K": [-389, -200, -62, null], "600 K": [-479, -284, -114, null], "900 K": [-532, -336, -154, null]}, "second": {"300 K": [-389, -200, -61, null], "600 K": [-479, -284, -114, null], "900 K": [-532, -336, -154, null]}, "third": {"300 K": [-389, -200, -62, null], "600 K": [-480, -285, -115, null], "900 K": [-534, -337, -155, null]}}, "conductivity_over_relaxation_time_1e18_per_ohm_m_s": {"300 K": [0.062, 0.62, 6.0, null], "600 K": [0.061, 0.61, 5.9, null], "900 K": [0.059, 0.59, 5.8, null]}, "conductivity_over_relaxation_time_by_axis_1e18_per_ohm_m_s": {"best conducting": {"300 K": [0.064, 0.64, 6.1, null], "600 K": [0.062, 0.62, 6.0, null], "900 K": [0.061, 0.61, 5.9, null]}, "second": {"300 K": [0.063, 0.63, 6.0, null], "600 K": [0.062, 0.61, 5.9, null], "900 K": [0.06, 0.6, 5.8, null]}, "third": {"300 K": [0.06, 0.6, 5.7, null], "600 K": [0.059, 0.58, 5.7, null], "900 K": [0.057, 0.57, 5.6, null]}}, "fermi_level_above_the_conduction_band_bottom_eV": {"300 K": [-0.05, 0.02, 0.17, null], "600 K": [-0.16, -0.03, 0.16, null], "900 K": [-0.29, -0.1, 0.13, null]}, "conductivity_mass_in_electron_masses": {"300 K": [0.45, 0.45, 0.47, null], "600 K": [0.46, 0.46, 0.48, null], "900 K": [0.47, 0.48, 0.49, null]}, "seebeck_mass_in_electron_masses": {"300 K": [0.44, 0.45, 0.45, null], "600 K": [0.45, 0.45, 0.45, null], "900 K": [0.45, 0.45, 0.46, null]}, "highest_power_factor_over_relaxation_time_1e10_W_per_m_K2_s": {"300 K": 2.8, "600 K": 7.7, "900 K": 14}, "doping_at_that_power_factor_per_cm3": {"300 K": 3e+19, "600 K": 7e+19, "900 K": 1e+20}, "seebeck_coefficient_at_that_power_factor_microvolt_per_K": {"300 K": -129, "600 K": -133, "900 K": -134}, "gap_of_these_bands_eV": 3.95}, "ground_state": {"method": "r²SCAN", "program": "dft", "energy_above_hull_meV_per_atom": 5, "magnetic_order": "none"}, "notes_on_the_results": {"notes": ["The bands have a gap of 3.95 eV, against a gap of 3.95 eV without spin–orbit coupling.", "Within 0.3 eV of their bottom, the conduction bands have minima at Γ (one valley).", "A null Seebeck coefficient at one doping is where the Fermi level would lie over 0.5 eV beyond the gap, which wasn't calculated."], "on_the_method": {"known_error": "In our only tests with gaps over 1 eV in r²SCAN, on three oxides and TiCoSb, whose gaps reach 2.2 eV, it fell short of all 14 measured coefficients, typically by a third."}}, "run_times": {"this_property": ["r²SCAN+SOC single point with band energies, 3 runs (24 atoms, 45 k-points): from 55 s (bands at 39 k-points) to 2.5 min (bands at 181 k-points) on 16 vCPUs (AMD EPYC), summing to 4.5 min.", "BoltzTraP2, band interpolation and Boltzmann transport (24 atoms, 26 bands, 238 irreducible k-points): 12 s on 4 vCPUs (AMD EPYC).", "BoltzTraP2, band interpolation and search for valleys (24 atoms, 26 bands, 238 irreducible k-points): 5 s on 4 vCPUs (AMD EPYC).", "Together these used 74 vCPU-minutes."]}}